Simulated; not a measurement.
{"formula": "HfPd5", "space_group": "C2/m", "property": "electric field gradients and quadrupole couplings", "method": {"name": "r²SCAN", "program": "our DFT code", "known_error": "In our tests on 74 crystals, 83 quadrupole couplings of various elements lay typically 10% from the measured ones, and within 25% four times in five, though small ones can be far off."}, "notes": ["The gradients are for atoms at rest. Vzz is the tensor's principal value of largest size. A coupling is the size of eQVzz/h, for the isotope's tabulated quadrupole moment Q (Stone, IAEA, INDC(NDS)-0833, 2021). A site's number counts its element's sites in the structure's order.", "Spin–orbit coupling is left out, which can move the gradients at and beside Hf. In our tests it moved some heavy elements' by next to nothing, and Bi's in Bi₂Se₃ by over half."], "caution": "Some of these results are doubtful; see the notes after them.", "values": {"sites": {"Hf": {"Vzz_1e21_V_per_m2": 6.13, "asymmetry": 0.38, "Vzz_axis": "along c (towards a neighbouring Pd)", "isotope": "177Hf", "quadrupole_coupling_size_MHz": 499, "highest_NQR_line_MHz": 105}, "Pd1": {"Vzz_1e21_V_per_m2": 10.4, "asymmetry": 0.16, "isotope": "105Pd", "quadrupole_coupling_size_MHz": 165, "highest_NQR_line_MHz": 49.3}, "Pd2": {"Vzz_1e21_V_per_m2": 5.6, "asymmetry": 0.58, "isotope": "105Pd", "quadrupole_coupling_size_MHz": 89.3, "highest_NQR_line_MHz": 25.3}, "Pd3": {"Vzz_1e21_V_per_m2": -4.77, "asymmetry": 0.03, "isotope": "105Pd", "quadrupole_coupling_size_MHz": 76.1, "highest_NQR_line_MHz": 22.8}}}, "structure": {"cell": {"a": 8.86, "b": 3.954, "c": 5.604, "beta": 107.98}, "sites": [["Hf", "2a", 0, 0, 0], ["Pd", "2c", 0, 0, 0.5], ["Pd", "4i", 0.3349, 0, 0.1709], ["Pd", "4i", 0.3346, 0, 0.6724]], "relaxed_in": "r²SCAN", "starting_structure": "a calculated one from the Alexandria database"}, "ground_state": {"method": "r²SCAN", "program": "our DFT code", "energy_above_hull_meV_per_atom": 21, "magnetic_order": "none"}, "notes_on_the_results": {"notes": ["The gradient at Pd1, Pd2 and Pd3 is what is left of large parts that cancel. In our repeats of gradients over 0.3 × 10²¹ V/m² that passed our other checks, our DFT code's and VASP's sizes differed by over a quarter at 3 of 36 sites of Pd and 12 of 55 of Pt.", "At Pd1, Pd2 and Pd3, a coarser mesh of k-points may change the gradient by up to a quarter, or by 0.04 × 10²¹ V/m² where it is small.", "The remaining notes are on the crystal's structure and ground state.", "The crystal lies 21 meV per atom above another structure of this formula, one from the Materials Project in space group Cmmm."]}, "run_times": {"this_property": ["Our DFT code, r²SCAN single point with electric field gradients, 2 runs (6 atoms): 21 s (2,160 k-points) and 23 s (4,500 k-points) on 16 vCPUs (AMD EPYC)."]}}